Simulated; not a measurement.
{"material": "amorphous Si₈₆Ca₁₄ oxynitride with 25% N", "nominal_atomic_percent": {"Ca": 5.28, "N": 15.58, "O": 46.73, "Si": 32.41}, "how_its_cells_were_made": "The learned potential PET-MAD-S 1.6 cooled 6 melts of about 102 atoms (starting temperature 3700 to 4200 K) at 82 to 93 K/ps, with its pressure corrected to DFT's, to 45% of their starting temperature, and then to 300 K in a few ps. VASP, in r²SCAN+rVV10 without spin, then relaxed each glass's atoms and volume at 0 K. Springs kept the hot anions from pairing. So fast a quench leaves more disorder than a real glass has, and the composition may really crystallise or unmix.", "cell": "Number 5 of 6. One cell's values scatter about the glass's.", "atoms_in_the_cell": {"Ca": 5, "N": 16, "O": 49, "Si": 34}, "structure": {"method": "A learned potential's quench, last relaxed in r²SCAN+rVV10 by our DFT code.", "cubic_cell_side_angstrom": 11.192, "positions_angstrom": {"Ca": [[7.34, 7.72, 9.08], [4.11, 6.61, 7.87], [3.91, 8.95, 0.62], [10.23, 6.58, 10.68], [0.58, 9.27, 2.13]], "N": [[9.3, 6.61, 8.24], [4.12, 7.05, 3.92], [7.8, 10.15, 2.71], [8.22, 4.33, 9.22], [10.4, 10.97, 9.49], [0.38, 8.6, 10.75], [9.59, 2.37, 10.87], [4.91, 10.53, 2.11], [9.07, 6.37, 1.52], [3.44, 1.27, 9.39], [10.45, 10.84, 3.82], [1.06, 7.62, 3.74], [3.12, 1.44, 1.1], [2.64, 5.27, 3.14], [6.88, 10.81, 7.09], [10.12, 11.12, 6.7]], "O": [[6.68, 6.42, 4.44], [1.31, 3.73, 6.81], [4.18, 3.32, 10.46], [2.36, 10.26, 1.58], [10.94, 2.15, 8.46], [9.53, 8.35, 4.0], [2.65, 7.55, 1.55], [8.68, 1.31, 1.9], [9.13, 4.06, 6.72], [4.11, 10.65, 7.55], [6.85, 3.58, 10.99], [0.95, 1.19, 5.31], [3.15, 2.6, 5.34], [0.32, 5.28, 1.94], [2.89, 0.71, 3.62], [1.49, 0.0, 7.8], [1.75, 3.59, 0.93], [7.02, 6.24, 11.05], [0.97, 1.43, 10.61], [10.11, 5.8, 4.03], [5.98, 9.02, 4.2], [2.23, 7.25, 8.96], [10.83, 4.7, 8.68], [6.33, 7.47, 2.07], [0.11, 1.7, 1.7], [5.92, 10.38, 9.49], [5.54, 8.42, 7.86], [5.56, 1.13, 0.02], [8.99, 8.6, 10.23], [7.8, 3.97, 4.5], [0.14, 8.92, 8.07], [2.6, 9.76, 9.58], [7.64, 10.85, 0.08], [9.74, 2.11, 5.0], [3.84, 3.55, 7.71], [9.93, 10.28, 0.91], [10.76, 7.38, 6.05], [5.98, 0.41, 4.35], [3.35, 5.22, 5.85], [1.4, 3.02, 3.44], [7.46, 1.52, 9.43], [8.79, 8.87, 7.3], [9.56, 3.72, 2.23], [5.77, 5.61, 9.0], [1.85, 3.59, 9.3], [6.86, 4.97, 2.26], [7.43, 1.97, 6.04], [8.19, 10.57, 5.18], [5.15, 4.37, 4.17]], "Si": [[6.89, 0.52, 5.63], [6.64, 0.4, 10.29], [6.11, 10.34, 3.22], [5.57, 10.02, 7.91], [1.46, 8.51, 9.49], [1.54, 4.28, 2.39], [9.96, 5.32, 2.46], [8.58, 3.06, 5.57], [8.09, 2.88, 10.14], [9.31, 4.95, 8.08], [10.19, 9.59, 10.6], [7.4, 6.31, 1.48], [9.82, 2.35, 1.44], [6.78, 4.95, 10.03], [3.41, 0.11, 2.19], [10.08, 7.81, 7.41], [0.63, 3.51, 8.27], [10.7, 1.42, 9.92], [3.88, 5.38, 4.25], [2.07, 1.86, 4.37], [8.51, 10.96, 1.42], [9.09, 9.91, 3.84], [10.77, 7.28, 4.41], [10.61, 0.7, 5.1], [4.11, 1.74, 10.98], [1.49, 1.99, 0.84], [2.47, 7.03, 3.04], [2.91, 11.05, 8.6], [3.33, 2.96, 9.12], [6.66, 4.89, 3.86], [8.57, 10.36, 6.8], [11.15, 10.66, 7.97], [2.88, 3.76, 6.4], [5.74, 7.52, 3.65]]}}, "density": {"method": "The volume that VASP's r²SCAN+rVV10 gave after the learned potential's quench.", "known_error": "It was 4% from the measured density (root mean square) in 45 oxide glasses and dense films.", "g_per_cm3": 2.56}, "thermal_conductivity": {"method": "Calculated by the harmonic theory of Allen and Feldman, in r²SCAN+rVV10 without spin, by our plane-wave PAW DFT code. That relaxed the cell's atoms again at its volume, to 0.003 eV/Å, and found its force constants by perturbation theory, at 500 eV and Γ. They were interpolated to 4×4×4 wavevectors, with the long-ranged forces of the Born charges. A mode's diffusivity sums its couplings to the others by the heat flux, and we gave that sum's delta function a Gaussian's standard deviation of 1.5 meV, which is four spacings of the lower half of the modes. The modes have Bose–Einstein statistics, and the structure is frozen at every temperature. Anharmonicity, the long free paths of sound waves, any electrons' heat and a film's interfaces are left out.", "known_error": "It usually reads low, and it failed its check on films. For about 55 bulk oxide glasses at room temperature, it gave a median 0.8 of the measured value, and 0.65 to 1.1 for eight in ten. About a quarter of those were measured as diffusivities, which we multiplied by our own heat capacities. For 19 oxide and nitride films the median was 0.8 too, but that range was 0.5 to 1.6, and it predicted the changes between one laboratory's films no better than assuming none. In–Zn and In–Ga–Zn oxides read 0.45 to 0.75, and no oxide of Hf or Zr could be checked. Other temperatures are nearly unchecked, and the cold values can be much lower still, as Si₃N₄'s was at 100 K.", "at_300_k_w_per_m_k": 0.913, "along_x_y_and_z_at_300_k_w_per_m_k": [0.968, 0.928, 0.844], "by_temperature_w_per_m_k": {"100 K": 0.416, "150 K": 0.605, "200 K": 0.74, "250 K": 0.839, "300 K": 0.913, "400 K": 1.02, "500 K": 1.08, "600 K": 1.12}}, "dielectric_response": {"method": "Perturbation theory in r²SCAN+rVV10 by our DFT code, on a shifted 2×2×2 mesh, with the ions' part from the harmonic modes at Γ. One soft mode can dominate that part in a cell.", "known_error": "These weren't themselves checked against measurements. In 356 oxide cells both constants were a median 2% above those of a method in VASP, whose static constant erred by about 25% against measured oxides. That one was 1.6 to 1.8 times too high for five of nine films with much La or Zr, and only 0.4 to 0.6 of the four highest measured constants, those of Nb₂O₅, SrTa₂O₆, LaLuO₃ and a bismuth borate.", "electronic_dielectric_constant": 2.68, "static_dielectric_constant": 6.21, "mean_born_charges_e": {"Ca": 2.31, "N": -2.07, "O": -1.75, "Si": 3.15}}, "run_times": ["r²SCAN+rVV10 relaxation, perturbation theory with a field and Allen–Feldman sums in our DFT code (104 atoms): 485 s on 16 vCPUs (AMD EPYC)."]}